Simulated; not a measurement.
{"formula": "Ba3Sn2Sb2", "space_group": "C2/m", "property": "Mössbauer parameters", "of": {"nucleus": "121Sb"}, "method": {"name": "r²SCAN+rVV10", "program": "dft", "known_error": "In our tests its isomer shifts missed 16 measured ones by 0.5 mm/s on average, and its quadrupole couplings missed 83 measured ones of various elements, three of them Sb's, by 10% in the median."}, "notes": ["The parameters are for atoms at rest. Velocities are for the γ ray of 37.13 keV. The coupling is eQVzz, for the ground level's tabulated quadrupole moment Q of −543 mb (Stone, IAEA, INDC(NDS)-0833, 2021).", "The isomer shift is against InSb, from the density at the nucleus by a straight line that is fitted to the measured shifts of 16 sites. In our tests that line put InSb itself at +0.47 mm/s, and not at zero. How well it ranks similar crystals hasn't been tested.", "Spin–orbit coupling is left out, which can move the gradients at and beside Sn and Sb. In our tests it moved some heavy elements' by next to nothing, and Bi's in Bi₂Se₃ by over half."], "caution": "The crystal's structure or ground state is in some doubt; see the notes after the results.", "structure": {"cell": {"a": 13.076, "b": 4.805, "c": 9.747, "beta": 120.39}, "sites": [["Ba", "2a", 0, 0, 0], ["Ba", "4i", 0.165, 0, 0.6199], ["Sn", "4i", 0.2906, 0, 0.1045], ["Sb", "4i", 0.4581, 0, 0.7012]], "relaxed_in": "r²SCAN+rVV10", "starting_structure": "a calculated one from the Alexandria database"}, "values": {"sites": {"Sb": {"isomer_shift_mm_per_s": 0.63, "quadrupole_coupling_mm_per_s": -13.75, "Vzz_1e21_V_per_m2": 31.4, "asymmetry": 0.01, "Vzz_axis": "towards a neighbouring Sn"}}}, "ground_state": {"method": "r²SCAN+rVV10", "program": "dft", "energy_above_hull_meV_per_atom": 31, "magnetic_order": "none"}, "notes_on_the_results": {"notes": ["By Löwdin's projections, Sb's valence shell holds 1.55 s and 3.80 p electrons, of which the p orbital along the axis of Vzz holds 1.02 electrons, and the two across it 1.39 each on average. These counts move charge from anions to cations, so they compare only between sites with like neighbours, and to about 0.03 electron. In our tests such counts followed large changes of a gradient, but not always those of about 10%. In a few test crystals an s electron was worth about −19 mm/s of shift, and a p electron +1.", "The remaining notes are on the crystal's structure and ground state.", "In r²SCAN+rVV10, a gap as narrow as this crystal's is often half the real one, or less."]}, "run_times": {"this_property": ["r²SCAN+rVV10 single point with electric field gradients (7 atoms, 180 k-points): 21 s on 4 vCPUs (AMD EPYC).", "r²SCAN+rVV10 single point (7 atoms, 180 k-points): 28 s on 4 vCPUs (AMD EPYC).", "Together these used 3.3 vCPU-minutes."]}}